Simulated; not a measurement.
{"material": "amorphous SiO₂/largely crystalline HfO₂ with an oxide layer of 75% Ag and 25% Mo", "family": "dipole layers between amorphous silica and largely crystalline hafnia", "design": {"dopant": "Mo", "codopant": "Ag", "share": 75}, "added_cations_1e14_per_cm2": {"Ag": 5.44, "Mo": 1.81}, "method": "Learned potentials made this structure. NEP89 quenched the two films, and PET-MAD relaxed them, and then, with every mass set to 25 u, melted the middle of the stack at 5000 K, held it at 3200 K for 4.5 ps, cooled it to 1400 K in 9 ps and then to 100 K, and relaxed it. r²SCAN at 500 eV (PAW, Γ point, dipole correction) then relaxed it for up to 12 steps, towards 0.12 eV/Å. Atoms tagged 0 stayed where the potentials put them, and those tagged 2 moved as one body. The undoped stacks' and crystalline oxides' values were calculated beforehand in the DFT code, with the same PAW files. A threshold shift is the vacuum step of a blank, which is the same stack with a layer of HfO₂, less this stack's.", "check_against_measurements": "This method missed its check: for six elements, differences between mean shifts were 0.32 V off, where 0.25 was allowed and predicting no change gives 0.44. That supports a large change's direction, and not its size. The other quantities are unchecked. No measured shift was compared for Ag. No measured shift was compared for Mo.", "limits": "There is no silicon channel, gate metal or fixed charge, and the layer was put at the interface by hand. The potentials have no explicit long-range electrostatics. PET-MAD's energies favour large dipoles more than r²SCAN's do, so it probably exaggerates differences between layers. The slab's free faces can set its gap. The melt's height is fixed by an assumed volume for each oxide, which the added thickness mostly repeats.", "note": "This is one small glass. Its step scatters from glass to glass by 0.6 to 1.2 V, depending on the layer, so only the mean of many is a prediction. A state's shares are as the DFT code divides it among the atoms, and another division would give other shares.", "zero_of_the_shifts": "The blank only adds HfO₂ to HfO₂, which should shift nothing, yet its vacuum step lies 0.26 ± 0.05 V from that of the stack with no layer, for an unknown cause. So the zero of these shifts is unsure by about that much, and those from the blank were mostly more negative than the measured ones.", "threshold_shift_of_all_cells_V": {"mean": -0.892, "standard_error": 0.084, "cells": 124, "mean_from_the_stack_with_no_layer": -0.617}, "r2SCAN": {"vacuum_step_hafnia_less_silica_eV": -2.154, "slab_gap_eV": 1.522, "highest_filled_state_shares": {"O": 0.53, "Si": 0.03, "Hf": 0.0, "Mo": 0.0, "Ag": 0.44}, "lowest_empty_state_shares": {"O": 0.38, "Si": 0.0, "Hf": 0.06, "Mo": 0.55, "Ag": 0.01}, "threshold_shift_V": 0.759, "largest_force_left_eV_per_angstrom": 0.099, "dopants": {"Ag": {"effective_coordination_number": 3.04, "oxygen_bond_angstrom": 2.264, "share_of_its_oxygens_on_Si": 0.31, "share_of_its_oxygens_on_Hf": 0.5}, "Mo": {"effective_coordination_number": 3.98, "oxygen_bond_angstrom": 1.805, "share_of_its_oxygens_on_Si": 0.1, "share_of_its_oxygens_on_Hf": 0.7}}, "Si_O_Si_bridges": 45, "oxygens_on_one_Si": 6, "O_O_bonds": 0}, "structure_from_the_learned_potentials": {"cell_angstrom": [10.5, 10.5, 29.0], "elements": "O O Si O Si O O O O O Si Si O O O O O O O Si O O Si O O O O O Si O O O O Si O Si O Si O O Si O O O Si O O O Si O Si Si Si Si Si O O O O O O O O O Si Si Si Si O Si O Si O O O Hf O O O O O O O Hf Hf O O O O O Hf Hf O O O O O O Hf Hf O O Hf O Hf O O Hf Hf O Hf Hf O O Hf O Hf O O Hf O O O O O O Hf O Hf O O Hf O O O Hf O Hf Hf O O Hf Hf O O Mo Ag Ag O O Ag O Ag O O Ag O Ag O O Mo", "tags": "11101100100001111100010011001010101110101001101101000000001100000111111121221212111222211121221111211111122112211222122221212222112211121122211211111111111111111", "positions_angstrom": [[2.776, 3.738, 11.825], [10.219, 4.626, 9.43], [1.251, 0.654, 9.221], [2.556, 7.418, 8.641], [3.665, 3.044, 12.962], [8.062, 9.844, 14.356], [2.048, 0.667, 7.814], [3.734, 3.728, 5.881], [1.315, 9.604, 9.74], [0.396, 8.59, 7.597], [4.088, 7.032, 8.291], [5.14, 9.681, 6.762], [4.251, 5.845, 7.203], [1.921, 9.85, 12.534], [4.159, 10.448, 11.071], [7.655, 4.073, 12.585], [0.203, 7.251, 9.82], [0.783, 5.479, 11.64], [7.866, 5.01, 7.492], [4.957, 4.532, 6.565], [5.914, 10.472, 7.963], [8.169, 10.497, 9.322], [1.022, 4.642, 8.454], [4.654, 8.32, 7.501], [5.387, 10.3, 14.278], [6.17, 8.912, 9.995], [7.579, 8.41, 7.792], [7.849, 2.363, 8.231], [6.617, 3.198, 13.46], [9.134, 9.117, 5.72], [7.25, 1.717, 13.685], [1.551, 3.405, 7.542], [7.057, 4.304, 9.87], [1.189, 8.236, 8.945], [6.655, 10.236, 12.082], [10.172, 5.885, 10.5], [4.892, 8.148, 12.006], [7.139, 3.821, 8.311], [3.353, 6.189, 11.653], [9.204, 5.132, 5.349], [2.285, 5.096, 11.145], [6.347, 9.361, 5.686], [3.873, 10.435, 6.089], [2.245, 4.927, 9.517], [5.455, 9.511, 11.306], [7.524, 7.031, 5.605], [6.089, 5.869, 11.748], [10.325, 1.308, 8.89], [2.306, 0.413, 6.231], [1.973, 1.313, 10.54], [7.704, 5.474, 5.943], [7.001, 9.549, 8.787], [0.225, 5.644, 5.736], [2.143, 3.384, 6.001], [7.676, 8.526, 6.167], [5.615, 3.677, 7.782], [6.231, 4.824, 5.536], [2.024, 1.841, 5.497], [4.875, 6.662, 9.628], [8.749, 2.148, 10.834], [0.423, 7.21, 5.28], [0.58, 5.734, 7.33], [1.295, 9.807, 5.565], [1.266, 4.502, 5.172], [0.193, 8.676, 6.005], [4.824, 6.713, 11.243], [7.383, 5.01, 11.27], [8.763, 1.521, 9.389], [8.691, 5.973, 11.113], [6.828, 0.112, 13.64], [3.161, 1.523, 12.943], [2.753, 0.479, 11.74], [9.158, 6.903, 21.994], [3.985, 3.075, 19.92], [7.409, 9.656, 23.767], [5.661, 8.367, 23.388], [3.334, 3.05, 16.83], [2.163, 4.383, 21.804], [2.944, 8.315, 16.62], [3.912, 1.973, 23.826], [1.735, 2.674, 18.954], [2.224, 0.256, 18.126], [8.908, 5.5, 18.06], [9.165, 3.124, 23.392], [0.41, 0.539, 22.293], [5.666, 4.375, 21.807], [0.414, 1.973, 23.821], [3.652, 8.296, 19.364], [5.236, 3.119, 12.622], [5.495, 0.283, 18.32], [9.159, 8.368, 23.386], [9.182, 9.309, 19.782], [3.906, 9.657, 23.762], [7.41, 7.216, 23.814], [5.997, 5.226, 17.893], [7.368, 5.616, 20.131], [0.715, 2.609, 16.503], [0.881, 3.257, 13.954], [7.41, 5.784, 22.287], [7.42, 1.539, 18.545], [7.4, 8.259, 19.696], [0.393, 8.343, 19.352], [5.507, 9.312, 19.662], [9.348, 2.588, 18.591], [2.046, 9.498, 19.709], [3.908, 7.218, 23.813], [3.91, 4.413, 23.759], [3.728, 1.707, 18.527], [0.388, 1.308, 18.07], [0.406, 9.658, 23.758], [3.909, 5.786, 22.287], [8.689, 9.908, 16.25], [5.624, 2.76, 17.946], [7.414, 1.971, 23.828], [3.911, 0.539, 22.3], [0.412, 4.414, 23.755], [7.367, 6.778, 18.262], [5.664, 9.626, 21.809], [2.161, 6.906, 21.99], [5.665, 3.121, 23.394], [2.163, 1.653, 22.005], [0.415, 5.143, 20.12], [5.66, 6.9, 21.997], [7.358, 0.269, 20.164], [2.158, 9.629, 21.804], [9.163, 4.378, 21.804], [2.163, 3.125, 23.39], [5.664, 1.65, 22.012], [5.064, 4.08, 16.389], [7.647, 1.103, 16.56], [9.161, 1.654, 22.008], [7.412, 0.536, 22.3], [3.501, 3.721, 14.457], [0.378, 0.33, 20.133], [7.319, 3.078, 19.899], [2.159, 8.37, 23.383], [4.044, 5.538, 20.206], [5.671, 4.236, 19.691], [0.41, 5.788, 22.282], [7.415, 4.412, 23.762], [9.154, 9.629, 21.807], [9.055, 4.309, 19.634], [2.311, 4.464, 19.719], [0.411, 7.218, 23.809], [1.347, 5.237, 15.845], [1.752, 3.633, 15.443], [10.159, 2.621, 12.288], [5.278, 10.381, 16.297], [2.486, 6.021, 18.258], [0.053, 0.086, 16.226], [3.46, 9.09, 14.09], [8.377, 8.127, 17.127], [0.289, 6.686, 17.611], [5.527, 7.85, 17.935], [9.096, 0.073, 18.281], [0.936, 10.381, 14.317], [6.355, 3.818, 14.943], [9.23, 2.092, 14.944], [3.85, 0.268, 20.194], [4.265, 5.984, 16.25], [3.755, 7.148, 17.554]]}, "structure_after_r2SCAN": {"cell_angstrom": [10.5, 10.5, 29.0], "elements": "O O Si O Si O O O O O Si Si O O O O O O O Si O O Si O O O O O Si O O O O Si O Si O Si O O Si O O O Si O O O Si O Si Si Si Si Si O O O O O O O O O Si Si Si Si O Si O Si O O O Hf O O O O O O O Hf Hf O O O O O Hf Hf O O O O O O Hf Hf O O Hf O Hf O O Hf Hf O Hf Hf O O Hf O Hf O O Hf O O O O O O Hf O Hf O O Hf O O O Hf O Hf Hf O O Hf Hf O O Mo Ag Ag O O Ag O Ag O O Ag O Ag O O Mo", "tags": "11101100100001111100010011001010101110101001101101000000001100000111111121221212111222211121221111211111122112211222122221212222112211121122211211111111111111111", "positions_angstrom": [[2.767, 3.736, 11.824], [10.222, 4.611, 9.435], [1.228, 0.652, 9.2], [2.556, 7.418, 8.641], [3.656, 2.991, 12.921], [7.828, 9.711, 14.278], [2.048, 0.667, 7.814], [3.734, 3.728, 5.881], [1.298, 9.609, 9.736], [0.396, 8.59, 7.597], [4.088, 7.032, 8.291], [5.14, 9.681, 6.762], [4.251, 5.845, 7.203], [1.852, 9.839, 12.48], [4.063, 10.363, 10.96], [7.645, 4.06, 12.588], [0.21, 7.243, 9.822], [0.784, 5.479, 11.646], [7.866, 5.01, 7.492], [4.957, 4.532, 6.565], [5.914, 10.472, 7.963], [8.165, 10.49, 9.332], [1.022, 4.642, 8.454], [4.654, 8.32, 7.501], [5.206, 10.389, 14.147], [6.161, 8.887, 9.974], [7.579, 8.41, 7.792], [7.849, 2.363, 8.231], [6.59, 3.179, 13.435], [9.134, 9.117, 5.72], [7.215, 1.688, 13.663], [1.551, 3.405, 7.542], [7.057, 4.297, 9.874], [1.189, 8.236, 8.945], [6.548, 10.316, 11.998], [10.177, 5.876, 10.5], [4.893, 8.143, 12.004], [7.139, 3.821, 8.311], [3.353, 6.187, 11.664], [9.204, 5.132, 5.349], [2.284, 5.096, 11.146], [6.347, 9.361, 5.686], [3.873, 10.435, 6.089], [2.243, 4.931, 9.521], [5.394, 9.5, 11.245], [7.524, 7.031, 5.605], [6.093, 5.864, 11.753], [10.305, 1.303, 8.86], [2.306, 0.413, 6.231], [1.93, 1.33, 10.517], [7.704, 5.474, 5.943], [7.001, 9.549, 8.787], [0.225, 5.644, 5.736], [2.143, 3.384, 6.001], [7.676, 8.526, 6.167], [5.615, 3.677, 7.782], [6.231, 4.824, 5.536], [2.024, 1.841, 5.497], [4.869, 6.655, 9.633], [8.74, 2.152, 10.809], [0.423, 7.21, 5.28], [0.58, 5.734, 7.33], [1.295, 9.807, 5.565], [1.266, 4.502, 5.172], [0.193, 8.676, 6.005], [4.825, 6.702, 11.245], [7.386, 5.003, 11.271], [8.75, 1.513, 9.366], [8.697, 5.96, 11.119], [6.687, 0.114, 13.572], [3.183, 1.469, 12.86], [2.708, 0.446, 11.678], [8.86, 6.71, 21.877], [3.703, 2.899, 19.818], [7.11, 9.463, 23.65], [5.363, 8.174, 23.271], [3.07, 2.958, 16.772], [1.864, 4.19, 21.687], [2.68, 8.149, 16.525], [3.614, 1.78, 23.709], [1.46, 2.504, 18.853], [1.932, 0.102, 18.005], [8.624, 5.355, 17.96], [8.866, 2.932, 23.275], [0.112, 0.346, 22.176], [5.368, 4.182, 21.69], [0.116, 1.78, 23.704], [3.345, 8.122, 19.265], [5.225, 3.096, 12.577], [5.184, 0.092, 18.204], [8.861, 8.175, 23.269], [8.897, 9.136, 19.643], [3.607, 9.465, 23.645], [7.111, 7.023, 23.697], [5.756, 5.051, 17.795], [7.076, 5.452, 20.026], [0.469, 2.532, 16.396], [0.948, 3.005, 13.835], [7.112, 5.591, 22.171], [7.158, 1.378, 18.443], [7.109, 8.089, 19.639], [0.106, 8.17, 19.259], [5.214, 9.129, 19.541], [9.065, 2.454, 18.455], [1.739, 9.338, 19.586], [3.609, 7.025, 23.697], [3.612, 4.22, 23.642], [3.456, 1.527, 18.436], [0.122, 1.191, 17.933], [0.108, 9.466, 23.641], [3.61, 5.594, 22.171], [8.441, 9.759, 16.167], [5.345, 2.575, 17.84], [7.116, 1.778, 23.712], [3.613, 0.346, 22.183], [0.114, 4.221, 23.638], [7.08, 6.626, 18.199], [5.366, 9.433, 21.692], [1.863, 6.713, 21.873], [5.366, 2.929, 23.277], [1.865, 1.461, 21.888], [0.126, 4.964, 20.013], [5.362, 6.707, 21.88], [7.062, 0.098, 20.036], [1.86, 9.436, 21.687], [8.864, 4.186, 21.687], [1.865, 2.932, 23.273], [5.365, 1.458, 21.895], [4.86, 3.928, 16.273], [7.328, 0.877, 16.477], [8.863, 1.461, 21.891], [7.114, 0.344, 22.184], [3.477, 3.592, 14.452], [0.095, 0.158, 20.03], [7.04, 2.917, 19.791], [1.861, 8.177, 23.266], [3.757, 5.363, 20.072], [5.386, 4.056, 19.573], [0.111, 5.596, 22.165], [7.117, 4.219, 23.645], [8.856, 9.436, 21.69], [8.772, 4.154, 19.512], [2.015, 4.294, 19.597], [0.112, 7.025, 23.693], [1.164, 5.109, 15.628], [1.63, 3.491, 15.374], [10.225, 2.483, 12.176], [4.988, 10.372, 16.147], [2.157, 5.857, 18.148], [-0.217, 0.008, 16.086], [3.358, 8.998, 14.015], [8.158, 8.02, 17.144], [-0.009, 6.496, 17.317], [5.247, 7.675, 17.867], [8.856, -0.05, 18.18], [0.81, 10.313, 14.234], [6.274, 3.76, 14.921], [9.184, 1.949, 14.798], [3.546, 0.095, 20.084], [4.019, 5.825, 16.199], [3.455, 6.976, 17.481]]}, "run_times": ["melt and quench of 2 cells with the learned potential PET-MAD, 64 runs (161 atoms): 1,907 to 6,423 s each on 4 vCPUs (AMD EPYC, Intel Xeon).", "r²SCAN relaxation, 124 runs (161 atoms): 119 to 1,151 s each on 16 vCPUs (AMD EPYC, Intel Xeon).", "HSE06 single point, 4 runs (161 atoms): 482 to 932 s each on 16 vCPUs (AMD EPYC, Intel Xeon)."]}